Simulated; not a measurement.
{"formula": "Sc6CuAl3", "space_group": "P2_1/m", "property": "electric field gradients and quadrupole couplings", "method": {"name": "r²SCAN", "program": "dft", "known_error": "In our tests on 74 crystals, none a known magnet or with a U, 83 quadrupole couplings lay typically 10% from the measured ones, but small ones can be far off, and in four salts with nearly degenerate d orbitals Fe's Mössbauer splittings were mostly 1.6 to 3 times too large."}, "notes": ["The gradients are for atoms at rest. Vzz is the tensor's principal value of largest size. A coupling is the size of eQVzz/h, for the isotope's tabulated quadrupole moment Q (Stone, IAEA, INDC(NDS)-0833, 2021). A site's number counts its element's sites in the structure's order.", "The gradients are those of the magnetic state, whose order, uneven filling of the orbitals or slight distortion can give a site a gradient or an asymmetry that the structure's symmetry forbids. Where it makes a site's atoms differ, the largest is given. An NQR line leaves out the hyperfine field of that order, which would split it."], "caution": "Some of these results are doubtful; see the notes after them.", "structure": {"cell": {"a": 8.289, "b": 4.818, "c": 10.614, "beta": 109.53}, "sites": [["Sc", "2e", 0.0365, 0.25, 0.4194], ["Sc", "2e", 0.264, 0.25, 0.0045], ["Sc", "2e", 0.361, 0.25, 0.3353], ["Sc", "2e", 0.3987, 0.25, 0.6334], ["Sc", "2e", 0.6533, 0.25, 0.1893], ["Sc", "2e", 0.8292, 0.25, 0.8374], ["Cu", "2e", 0.5404, 0.25, 0.8961], ["Al", "2e", 0.1048, 0.25, 0.7196], ["Al", "2e", 0.73, 0.25, 0.5313], ["Al", "2e", 0.9746, 0.25, 0.1277]], "relaxed_in": "r²SCAN", "starting_structure": "a calculated one from the Alexandria database"}, "values": {"sites": {"Sc1": {"Vzz_1e21_V_per_m2": -0.89, "asymmetry": 0.33, "isotope": "45Sc", "quadrupole_coupling_size_MHz": 4.73, "highest_NQR_line_MHz": 1.0}, "Sc2": {"Vzz_1e21_V_per_m2": -0.56, "asymmetry": 0.15, "isotope": "45Sc", "quadrupole_coupling_size_MHz": 2.97, "highest_NQR_line_MHz": 0.634}, "Sc3": {"Vzz_1e21_V_per_m2": -1.56, "asymmetry": 0.8, "isotope": "45Sc", "quadrupole_coupling_size_MHz": 8.32, "highest_NQR_line_MHz": 1.66}, "Sc4": {"Vzz_1e21_V_per_m2": -2.24, "asymmetry": 0.12, "isotope": "45Sc", "quadrupole_coupling_size_MHz": 11.9, "highest_NQR_line_MHz": 2.55}, "Sc5": {"Vzz_1e21_V_per_m2": 1.41, "asymmetry": 0.03, "isotope": "45Sc", "quadrupole_coupling_size_MHz": 7.52, "highest_NQR_line_MHz": 1.61}, "Sc6": {"Vzz_1e21_V_per_m2": -1.82, "asymmetry": 0.94, "isotope": "45Sc", "quadrupole_coupling_size_MHz": 9.68, "highest_NQR_line_MHz": 1.88}, "Cu": {"Vzz_1e21_V_per_m2": -1.88, "asymmetry": 0.17, "Vzz_axis": "along b", "isotope": "63Cu", "quadrupole_coupling_size_MHz": 9.98, "highest_NQR_line_MHz": 5.01}, "Al1": {"Vzz_1e21_V_per_m2": -1.21, "asymmetry": 0.91, "isotope": "27Al", "quadrupole_coupling_size_MHz": 4.29, "highest_NQR_line_MHz": 1.15}, "Al2": {"Vzz_1e21_V_per_m2": -1.78, "asymmetry": 0.17, "isotope": "27Al", "quadrupole_coupling_size_MHz": 6.3, "highest_NQR_line_MHz": 1.88}, "Al3": {"Vzz_1e21_V_per_m2": -1.49, "asymmetry": 0.32, "isotope": "27Al", "quadrupole_coupling_size_MHz": 5.27, "highest_NQR_line_MHz": 1.55}}}, "ground_state": {"method": "r²SCAN", "program": "dft", "energy_above_hull_meV_per_atom": 51, "magnetic_order": "ferromagnetic", "kind_of_order_is_decided_in_this_method": false}, "notes_on_the_results": {"notes": ["By Löwdin's projections, Cu's d orbitals hold 9.67 electrons, and dxy + dx²−y² − (dxz + dyz)/2 − dz² is 0.00, with z along the axis of Vzz. These counts move charge from anions to cations, so they compare only between sites with like neighbours, and to about 0.03 electron. A positive imbalance makes Vzz more positive, but uneven p orbitals, which aren't counted, often outweigh it.", "At Sc1, Sc2, Sc3, Sc4, Sc5, Sc6, Al1, Al2 and Al3, a coarser mesh of k-points may change the gradient by up to a quarter, or by 0.04 × 10²¹ V/m² where it is small.", "Where the asymmetry is near 1, Vzz's sign and axis say little.", "The remaining notes are on the crystal's structure and ground state.", "The magnetic order is undecided, since the lowest states are too close to rank with confidence. DFT often gives a metal weak moments that the real one lacks, so this one's may not be real."]}, "run_times": {"this_property": ["r²SCAN single point with electric field gradients, 2 runs (20 atoms, spin-polarised): 62 s (240 k-points) and 3.2 min (480 k-points) on 16 vCPUs (AMD EPYC).", "r²SCAN single point (20 atoms, 240 k-points, spin-polarised): 2.1 min on 16 vCPUs (AMD EPYC).", "Together these used 1.7 vCPU-hours."]}}